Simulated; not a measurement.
{"material": "amorphous Ge₆₉Nb₂₆Ti₅ oxide", "family": "optical oxide films and glasses", "design": {"base": "Ge", "second": "Nb", "second_percent": 26, "third": "Ti", "third_percent": 5, "fourth": null, "fourth_percent": 0}, "nominal_atomic_percent": {"Ge": 22.04, "Nb": 8.31, "O": 68.05, "Ti": 1.6}, "method": "One cell of this glass, which learned potentials quenched from the melt and DFT then relaxed. One cell's values scatter about the glass's. Springs kept the hot anions from pairing. So fast a quench leaves more disorder than a real glass has, and the composition may really crystallise or unmix. VASP then calculated the cells in r²SCAN+rVV10 at one k-point, without spin. A cell counts as relaxed if no force is over 0.15 eV/Å. A learned potential proposes how the ions follow a strain or a field, and directions in which it slides are pinned. That can leave one cell's modulus a fifth too high. The moduli are Voigt's averages, an upper bound. Neighbours are counted within 1.32 times the cation's usual distance to its three nearest anions, and their means are over the cations. The mean bond length averages each kind of bond's median. The formation energy is from the elements' crystals and molecules, whose runs had their own cutoff and k-meshes, with no correction. The electrons' responses are plain r²SCAN's. The spectrum is of independent electrons on a finer mesh, with the empty bands raised by HSE06's shift. Tauc's line is fitted where α is 30,000 to 200,000 per cm, and no gap is given where it ends well below the cells' lowest transitions. The index is at 633 nm, from ε∞ in a finite field, with that spectrum's dispersion.", "check_against_measurements": {"summary": "Against measurements on dense films and bulk glasses of oxides and oxynitrides, this method's mean error, and its root-mean-square error in a change, were: density 1% low and 5% (45 cases); Young's modulus 18% low and 21% (29 cases); index 1% high and 3% (34 cases); dielectric constant κ 3% low and 37% (76 cases); Tauc gap 13% low and 23% (31 cases, and 1 with no value). Over amorphous materials of all sorts, they were 1% high and 2% for 50 bond lengths, and 1% high and 13% for 53 coordination numbers. No formation energy or thermal conductivity was compared.", "properties": {"density": {"bar": "met", "least_change_taken_as_resolved": "12%"}, "Young's modulus": {"bar": "missed, with an error in a change of 21% (23% among films), against a bar of 11% and 64% for predicting no change", "least_change_taken_as_resolved": "26%"}, "refractive index": {"bar": "missed, with an error in a change of 4.1% among films, against a bar of 3.5% and 19% for predicting no change", "least_change_taken_as_resolved": "7%"}, "dielectric constant κ": {"bar": "missed, with an error in a change of 37% (45% among films), against a bar of 15% and 90% for predicting no change", "least_change_taken_as_resolved": "57%"}, "Tauc gap": {"bar": "missed, with an error in a change of 23%, against a bar of 9% and 39% for predicting no change", "least_change_taken_as_resolved": "26%"}, "mean bond length": {"bar": "missed, with an error in a change of 2.7% among films, against a bar of 2% and 22% for predicting no change", "least_change_taken_as_resolved": "4%"}, "mean coordination number": {"bar": "missed, with an error in a change of 13% (15% among films), against a bar of 10% and 69% for predicting no change", "least_change_taken_as_resolved": "17%"}}}, "atoms_in_the_cell": {"Ge": 21, "Nb": 8, "O": 66, "Ti": 2}, "density_g_per_cm3": 4.038, "youngs_modulus_gpa": 54.71, "mean_coordination": 4.677, "mean_bond_length_angstrom": 1.826, "formation_energy_ev_per_atom": -2.131, "static_dielectric_constant": 10.107, "refractive_index": 1.858, "tauc_gap_ev": 4.656, "bulk_modulus_gpa": 41.193, "shear_modulus_gpa": 21.394, "electronic_dielectric_constant": 3.332, "hse06_gap_between_levels_at_gamma_ev": 4.566, "failures": [], "structure_from_the_learned_potential": {"cubic_cell_side_angstrom": 11.281, "positions_angstrom": {"Ge": [[0.019, 10.257, 2.9], [10.686, 2.204, 5.526], [7.785, 3.081, 1.129], [6.297, 4.583, 3.775], [6.599, 9.815, 4.609], [7.358, 9.398, 10.204], [11.278, 9.753, 8.221], [3.693, 10.229, 0.626], [7.6, 2.226, 5.444], [0.319, 7.285, 10.071], [3.931, 9.877, 3.685], [5.926, 1.056, 10.642], [8.541, 9.599, 7.022], [1.968, 5.386, 1.941], [3.215, 5.784, 10.177], [9.173, 1.1, 3.035], [5.712, 3.074, 8.844], [0.663, 10.083, 11.157], [3.459, 2.907, 3.113], [9.185, 5.745, 0.047], [5.181, 7.064, 4.603]], "Nb": [[10.568, 6.967, 3.282], [11.261, 5.542, 6.119], [4.296, 2.202, 5.859], [6.277, 6.364, 9.368], [2.915, 2.834, 10.89], [1.85, 11.155, 5.878], [8.219, 6.168, 6.14], [3.409, 5.162, 7.151]], "O": [[0.012, 8.457, 0.045], [4.316, 6.195, 8.605], [5.03, 3.217, 4.013], [6.143, 8.27, 9.609], [2.364, 9.924, 10.831], [4.716, 8.837, 0.74], [1.48, 10.073, 7.332], [9.079, 8.024, 3.493], [0.41, 10.98, 1.339], [6.344, 2.316, 0.539], [0.13, 3.81, 5.579], [5.9, 8.443, 5.498], [2.925, 4.261, 9.29], [7.686, 1.354, 3.932], [0.518, 6.807, 4.855], [4.397, 0.385, 11.275], [6.848, 6.203, 4.652], [10.171, 10.204, 6.946], [2.334, 4.697, 0.316], [3.398, 0.843, 6.697], [9.713, 5.53, 7.228], [3.129, 1.642, 4.293], [1.57, 1.84, 10.6], [7.077, 9.482, 2.979], [4.161, 6.263, 5.852], [1.599, 5.699, 7.194], [9.253, 6.606, 1.573], [8.286, 9.668, 8.729], [0.606, 1.291, 6.343], [4.44, 8.194, 3.373], [5.243, 10.896, 4.262], [8.791, 4.053, 0.09], [2.035, 7.033, 9.976], [2.929, 9.8, 5.084], [9.6, 10.697, 3.035], [10.674, 5.855, 10.392], [7.325, 3.963, 5.223], [11.203, 10.701, 9.682], [3.123, 10.504, 2.283], [7.909, 6.418, 10.296], [6.941, 6.105, 7.592], [2.901, 6.817, 1.772], [3.029, 3.66, 6.05], [8.905, 1.776, 1.477], [9.114, 2.122, 6.334], [4.962, 3.601, 7.353], [4.701, 6.192, 11.085], [7.316, 4.164, 2.431], [6.26, 4.449, 9.705], [4.454, 2.268, 9.818], [7.654, 10.517, 5.839], [11.148, 8.024, 8.524], [0.296, 8.538, 2.855], [3.505, 2.528, 1.435], [0.765, 10.962, 4.297], [10.461, 2.015, 3.811], [8.587, 7.94, 6.388], [6.905, 10.92, 10.861], [8.306, 8.851, 0.275], [4.952, 5.74, 3.288], [6.548, 7.087, 1.715], [2.366, 4.261, 3.228], [6.694, 1.645, 9.078], [6.113, 1.648, 6.144], [0.286, 5.704, 2.164], [9.597, 5.783, 4.743]], "Ti": [[7.929, 8.185, 1.95], [4.711, 7.193, 1.494]]}}, "structure_relaxed_by_dft": {"cubic_cell_side_angstrom": 11.204, "positions_angstrom": {"Ge": [[0.059, 10.206, 2.897], [10.651, 2.188, 5.498], [7.714, 3.048, 1.101], [6.244, 4.554, 3.752], [6.529, 9.793, 4.555], [7.309, 9.348, 10.107], [11.189, 9.686, 8.146], [3.612, 10.223, 0.583], [7.576, 2.193, 5.436], [0.328, 7.225, 10.002], [3.86, 9.839, 3.633], [5.866, 1.098, 10.49], [8.475, 9.546, 6.945], [1.952, 5.308, 1.927], [3.195, 5.655, 10.161], [9.106, 1.083, 3.011], [5.807, 3.076, 8.698], [0.605, 10.059, 11.058], [3.384, 2.859, 3.165], [9.123, 5.705, 0.038], [5.106, 7.026, 4.551]], "Nb": [[10.506, 6.921, 3.263], [11.178, 5.524, 6.112], [4.294, 2.174, 5.878], [6.211, 6.325, 9.321], [3.016, 2.648, 10.827], [1.884, 11.092, 5.875], [8.137, 6.095, 6.11], [3.375, 5.13, 7.127]], "O": [[11.198, 8.411, 0.04], [4.272, 6.144, 8.561], [4.972, 3.184, 4.043], [6.092, 8.238, 9.49], [2.303, 9.883, 10.694], [4.661, 8.843, 0.692], [1.506, 10.005, 7.324], [9.012, 7.969, 3.481], [0.374, 10.957, 1.325], [6.25, 2.312, 0.528], [0.166, 3.801, 5.559], [5.812, 8.424, 5.44], [2.994, 4.132, 9.241], [7.614, 1.341, 3.906], [0.547, 6.762, 4.834], [4.254, 0.523, 11.19], [6.769, 6.165, 4.617], [10.124, 10.095, 6.817], [2.388, 4.559, 0.336], [3.446, 0.791, 6.724], [9.615, 5.475, 7.21], [3.07, 1.582, 4.344], [1.622, 1.726, 10.533], [7.037, 9.459, 2.934], [4.089, 6.213, 5.79], [1.573, 5.664, 7.212], [9.181, 6.58, 1.557], [8.272, 9.654, 8.661], [0.638, 1.291, 6.358], [4.38, 8.159, 3.305], [5.178, 10.878, 4.178], [8.743, 4.011, 0.075], [2.038, 6.929, 9.94], [2.91, 9.704, 5.063], [9.545, 10.603, 3.058], [10.612, 5.785, 10.305], [7.306, 3.935, 5.189], [11.043, 10.661, 9.588], [3.01, 10.447, 2.243], [7.857, 6.422, 10.233], [6.851, 6.032, 7.537], [2.867, 6.754, 1.71], [2.967, 3.563, 6.129], [8.823, 1.722, 1.436], [9.088, 2.082, 6.324], [5.045, 3.652, 7.226], [4.701, 6.15, 11.011], [7.262, 4.135, 2.406], [6.23, 4.419, 9.68], [4.516, 2.169, 9.573], [7.582, 10.491, 5.791], [11.083, 7.947, 8.437], [0.333, 8.484, 2.838], [3.478, 2.449, 1.506], [0.781, 10.937, 4.287], [10.381, 2.039, 3.778], [8.474, 7.883, 6.337], [6.677, 10.804, 10.771], [8.28, 8.861, 0.26], [4.891, 5.696, 3.228], [6.496, 7.073, 1.681], [2.307, 4.228, 3.273], [6.841, 1.694, 9.019], [6.108, 1.612, 6.174], [0.262, 5.641, 2.113], [9.54, 5.745, 4.725]], "Ti": [[7.891, 8.161, 1.921], [4.668, 7.192, 1.461]]}}, "run_times": ["melt and quench on the learned potential PET-MAD-S 1.6 (with VASP's single points, to correct its pressure), 6 runs (97 to 100 atoms): 8,097 to 15,372 s each on 4 vCPUs (AMD EPYC).", "r²SCAN+rVV10 relaxation in VASP, 6 runs (97 to 100 atoms): 1,134 to 4,943 s each on 16 vCPUs (AMD EPYC, Intel Xeon).", "r²SCAN response to a field in VASP, 4 runs (97 to 100 atoms): 2,733 to 4,540 s each on 16 vCPUs (AMD EPYC).", "r²SCAN+rVV10 force constants in VASP, 4 runs (97 to 100 atoms): 1,445 to 2,541 s each on 16 vCPUs (AMD EPYC).", "r²SCAN+rVV10 elastic constants in VASP, 6 runs (97 to 100 atoms): 2,150 to 4,508 s each on 16 vCPUs (AMD EPYC).", "HSE06 levels in VASP, 4 runs (97 to 100 atoms): 334 to 437 s each on 16 vCPUs (AMD EPYC).", "r²SCAN optical spectrum in VASP, 4 runs (97 to 100 atoms): 1,069 to 1,325 s each on 16 vCPUs (AMD EPYC).", "r²SCAN response to a field in VASP (again, by damped steps, as the Born charges had missed their sum rule), 2 runs (97 to 100 atoms): 5,067 to 5,975 s each on 16 vCPUs (AMD EPYC)."]}